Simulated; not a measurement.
{"formula": "Y3AsO6", "space_group": "Cmc2_1", "property": "surface energy and band edges", "of": {"face": "(0 2 1)", "terminations": ["YO2, with As at 0.23 Å beneath it as cut", "O, with As at 0.38 Å beneath it as cut"]}, "method": {"name": "r²SCAN on a slab", "program": "dft"}, "notes": ["The cut breaks 12.7 Y–O (2.14 to 2.71 Å) and 1.4 As–O (1.83 Å) bonds per nm², for the two new faces together.", "The slab's two sides differ, so its energy and stress are their means, and any pair of numbers is in the order of the terminations.", "The slab is bare and stoichiometric. A learned potential (PET-OMat) chose its cut.", "The remaining notes are on the crystal's structure and ground state.", "The gap in r²SCAN is typically 20 to 30% too narrow, by our tests."], "caution": "Some of these results are doubtful; see the notes after them.", "structure": {"cell": {"a": 8.775, "b": 11.015, "c": 5.864}, "sites": [["Y", "4a", 0, 0.0973, 0], ["Y", "8b", 0.1952, 0.3924, 0.0406], ["As", "4a", 0, 0.3243, 0.5922], ["O", "4a", 0, 0.279, 0.1281], ["O", "4a", 0, 0.4611, 0.7704], ["O", "8b", 0.1536, 0.2447, 0.7266], ["O", "8b", 0.1637, 0.0133, 0.2692]], "relaxed_in": "r²SCAN", "starting_structure": "a calculated one from the Alexandria database", "slab": {"atoms": 100, "thickness_A": 20.1, "surface_cell": {"a": 8.78, "b": 9.16, "gamma": 118.6}}}, "values": {"mean_surface_energy_J_per_m2": null, "ionisation_energy_eV": null, "electron_affinity_eV": null}, "ground_state": {"method": "r²SCAN", "program": "dft", "energy_above_hull_meV_per_atom": 72, "magnetic_order": "none"}, "notes_on_the_results": {"notes": ["As cut, the slab has an electric field inside, from a polar cut or from charge that passes between its sides, and it wasn't relaxed. Another termination of this face needn't have one. Such a field tilts a slab's levels, and makes its energy depend on its thickness. So its figures are unreliable, and none is given as a value."], "on_the_method": {"known_error": "None applies, since it gives no value."}}, "run_times": {"this_property": ["The learned potential PET-OMat, first guess at the structure, which DFT may not use (20 atoms): 10 s on 4 vCPUs (Intel Xeon).", "The learned potential PET-OMat, screening and relaxations of candidate slabs, 5 runs (at most 128 atoms): from 1.8 min (1 face) to 12 min (13 faces) on 16 vCPUs, summing to 27 min.", "r²SCAN single point, 23 runs: from 6 s (40 atoms, 6 k-points, cell with vacuum) to 13 min (120 atoms, 32 k-points, cell with vacuum) on 16 vCPUs, summing to 68 min.", "r²SCAN single point, 6 runs: from 22 s (20 atoms, 48 k-points) to 57 s (20 atoms, 140 k-points) on 4 vCPUs (Intel Xeon), summing to 3.8 min.", "r²SCAN relaxation in a fixed cell, 6 runs (cell with vacuum): from 17 s (40 atoms, 9 k-points, 6 steps) to 4.5 min (120 atoms, 6 k-points, 10 steps) on 16 vCPUs, summing to 9.6 min.", "r²SCAN single point with band energies, 3 runs (cell with vacuum): from 1.8 min (60 atoms, 12 k-points, bands at 29 k-points) to 2.6 min (120 atoms, 6 k-points, bands at 17 k-points) on 16 vCPUs, summing to 6.4 min.", "r²SCAN single point with band energies (20 atoms, 36 k-points, bands at 1 k-point): 16 s on 4 vCPUs (Intel Xeon).", "HSE06 single point with band energies (20 atoms, 36 k-points, bands at 2 k-points): 35 s on 16 vCPUs (Intel Xeon).", "HSE06 single point, 2 runs (40 atoms, 6 k-points, cell with vacuum): 71 to 86 s each on 16 vCPUs.", "Together these used 31 vCPU-hours.", "These runs were for 7 cuts of its faces together."]}}